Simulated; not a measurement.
{"formula": "Ti3AlC4", "space_group": "Pm-3m", "property": "Raman spectrum", "method": {"name": "harmonic modes at Γ, from force constants by perturbation theory in r²SCAN", "program": "Our DFT code, with our own scripts for the modes and their symmetries", "known_error": "In our tests on 8 metals, half of 23 measured Raman lines were met within 2.1%, but three were 13 to 15% off."}, "notes": ["The k-points can move a metal's low modes far: in our tests a denser mesh raised one by half in one metal, and made a large imaginary one real in another."], "values": {"lines_allowed_by_symmetry": 0, "strongest_line_cm-1": null, "strongest_line_percent_of_area": null, "strongest_line_efficiency_1e-9_per_cm_per_sr": 0, "total_efficiency_1e-9_per_cm_per_sr": 0, "lines": [], "optical_modes_by_where_symmetry_allows_them": {"infrared": "5T1u", "neither Raman nor infrared": "2T2u"}}, "structure": {"cell": {"a": 4.314}, "sites": [["Ti", "3c", 0, 0.5, 0.5], ["Al", "1a", 0, 0, 0], ["C", "1b", 0.5, 0.5, 0.5], ["C", "3d", 0.5, 0, 0]], "relaxed_in": "r²SCAN", "starting_structure": "an ordered model of a disordered alloy, made by putting other elements into a structure from the Materials Project or the Crystallography Open Database and relaxing it with the learned potential PET-OMat"}, "ground_state": {"method": "r²SCAN", "program": "our DFT code", "energy_above_hull_meV_per_atom": 233, "magnetic_order": "none"}, "repeats": [{"of": "the Raman spectrum", "report": ["Where the record gives no value, any figure that this repeat has for it isn't a value either.", "The force constants were calculated again, by displacements in VASP with r²SCAN, on the first calculation's structure, with no atom relaxed again. The highest mode lies at 614 cm⁻¹. There is no Raman line."]}], "notes_on_the_results": {"notes": ["There is no first-order Raman line. Weaker scattering by pairs of phonons isn't calculated.", "A separate calculation of its harmonic spectrum, by frozen waves, found no imaginary mode at its own wavevectors."]}, "run_times": {"this_property": ["Our DFT code, r²SCAN DFPT Γ-point phonons with their ground state (8 atoms, 1,024 k-points): 79 s on 16 vCPUs (AMD EPYC)."]}}